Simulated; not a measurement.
{"formula": "Ta3VMn2", "space_group": "P4/mmm", "property": "electric field gradients and quadrupole couplings", "method": {"name": "r²SCAN", "program": "dft", "known_error": "In our tests on 74 crystals, none a known magnet or with a U, 83 quadrupole couplings lay typically 10% from the measured ones, but small ones can be far off, and in four salts with nearly degenerate d orbitals Fe's Mössbauer splittings were mostly 1.6 to 3 times too large."}, "notes": ["The gradients are for atoms at rest. Vzz is the tensor's principal value of largest size. A coupling is the size of eQVzz/h, for the isotope's tabulated quadrupole moment Q (Stone, IAEA, INDC(NDS)-0833, 2021). A site's number counts its element's sites in the structure's order.", "Spin–orbit coupling is left out, which can move the gradients at and beside Ta. In our tests it moved some heavy elements' by next to nothing, and Bi's in Bi₂Se₃ by over half.", "The gradients are those of the magnetic state, whose order, uneven filling of the orbitals or slight distortion can give a site a gradient or an asymmetry that the structure's symmetry forbids. Where it makes a site's atoms differ, the largest is given. An NQR line leaves out the hyperfine field of that order, which would split it."], "caution": "Some of these results are doubtful; see the notes after them.", "values": {"sites": {"Ta1": {"Vzz_1e21_V_per_m2": 0.06, "asymmetry": 0.0, "isotope": "181Ta", "quadrupole_coupling_size_MHz": 4.73, "highest_NQR_line_MHz": 1.01}, "Ta2": {"Vzz_1e21_V_per_m2": 2.32, "asymmetry": 0.0, "isotope": "181Ta", "quadrupole_coupling_size_MHz": 178, "highest_NQR_line_MHz": 38.1}, "V": {"Vzz_1e21_V_per_m2": 1.94, "asymmetry": 0.0, "Vzz_axis": "along c", "isotope": "51V", "quadrupole_coupling_size_MHz": 2.44, "highest_NQR_line_MHz": 0.523}, "Mn": {"Vzz_1e21_V_per_m2": -1.09, "asymmetry": 0.0, "isotope": "55Mn", "quadrupole_coupling_size_MHz": 8.68, "highest_NQR_line_MHz": 2.6}}}, "structure": {"cell": {"a": 3.064, "c": 9.363}, "sites": [["Ta", "1a", 0, 0, 0], ["Ta", "2g", 0, 0, 0.3238], ["V", "1d", 0.5, 0.5, 0.5], ["Mn", "2h", 0.5, 0.5, 0.1617]], "relaxed_in": "r²SCAN", "starting_structure": "a calculated one from the Alexandria database"}, "ground_state": {"method": "r²SCAN", "program": "dft", "energy_above_hull_meV_per_atom": 52, "magnetic_order": "antiferromagnetic"}, "notes_on_the_results": {"notes": ["At V, a coarser mesh of k-points changes the gradient by 6%.", "By Löwdin's projections, V's d orbitals hold 3.97 electrons, and dxy + dx²−y² − (dxz + dyz)/2 − dz² is −0.03, with z along the axis of Vzz. These counts move charge from anions to cations, so they compare only between sites with like neighbours, and to about 0.03 electron. A positive imbalance makes Vzz more positive, but uneven p orbitals, which aren't counted, often outweigh it.", "At Ta1, Ta2 and Mn, a coarser mesh of k-points may change the gradient by up to a quarter, or by 0.04 × 10²¹ V/m² where it is small.", "The remaining notes are on the crystal's structure and ground state.", "Only some starts reach its moments, and DFT often gives such a metal moments that the real one lacks, so this one's may not be real."]}, "run_times": {"this_property": ["r²SCAN single point with electric field gradients, 2 runs (12 atoms, spin-polarised): 23 s (512 k-points) and 34 s (1,125 k-points) on 16 vCPUs (AMD EPYC).", "r²SCAN single point (12 atoms, 512 k-points, spin-polarised): 23 s on 16 vCPUs (AMD EPYC).", "Together these used 21 vCPU-minutes."]}}